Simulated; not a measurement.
{"formula": "SrAu6Bi2", "space_group": "Immm", "property": "optical response and colour of a metal", "method": {"name": "r²SCAN", "program": "dft", "known_error": "In our tests on 21 metals, its reflectance near 633 nm missed the measured one by 4 percentage points in the median, but by 19 to 28 in copper, TiN and AuAl₂, and in an earlier test by 38 in VN."}, "notes": ["The spectrum is that of independent particles, without local fields or spin–orbit coupling. The free electrons' damping isn't calculated, but taken as 0.1 eV. The transitions between bands are smeared by 0.1 eV, and their lifetimes, which would smooth peaks and dips, are left out.", "A reflectance is a flat surface's at normal incidence, and the colour is that of its mirror reflection in daylight. They and ε are means over polarisations. The film is free-standing and has that mean ε, and the sunlight is AM1.5G. The sphere is far smaller than the wavelength, and a value for a range is a mean over photon energy.", "r²SCAN puts the filled d bands of Au too high, so any transitions from them begin too low, in a true metal by some tenths of an eV.", "The lowest plasmon is taken as the first energy at which ε₁ rises through zero with an ε₂ under 2, or under 5 if that zero is sharp. The strongest peak of energy loss can lie far higher. Over 8 eV ε₁ often grazes zero, so the plasmon can be many eV wide, and another zero could have counted. Its energy hasn't been tested against measurement."], "values": {"unscreened_plasma_energy_of_free_electrons_eV": 4.24, "least_unscreened_plasma_energy_over_polarisations_eV": 3.57, "polarisation_of_plasmon_and_onset": "along c", "lowest_plasmon_eV": 10.93, "interband_onset_eV": null, "reflectance_percent": {"450 nm": 58, "550 nm": 58, "633 nm": 56, "650 nm": 57}, "permittivity_at_633_nm": {"ε1": -4.3, "ε2": 21}, "interband_ε2": {"0.5 eV": 45, "0.75 eV": 41, "1 eV": 37, "1.25 eV": 31, "1.5 eV": 27, "2 eV": 21, "3 eV": 12, "5 eV": 5.2}, "plasmonic_quality_−ε1/ε2_at_633_nm": 0.2, "colour_CIELAB": {"L*": 81, "a*": -1, "b*": 0, "C*": 1}, "sunlight_absorbed_by_an_opaque_piece_percent": 39, "daylight_through_a_10_nm_film_percent": 22, "width_of_hyperbolic_range_eV": 0.0, "absorption_of_a_small_sphere_in_water_um2_per_um3": {"400 to 700 nm": 14, "700 to 1350 nm": 5.6}, "mean_interband_ε2_from_800_to_2500_nm": 35}, "structure": {"cell": {"a": 4.098, "b": 7.552, "c": 14.02}, "sites": [["Sr", "2a", 0, 0, 0], ["Au", "4h", 0, 0.1882, 0.5], ["Au", "8l", 0, 0.3126, 0.3202], ["Bi", "4j", 0.5, 0, 0.3578]], "relaxed_in": "r²SCAN", "starting_structure": "a calculated one from the Alexandria database"}, "ground_state": {"method": "r²SCAN", "program": "dft", "energy_above_hull_meV_per_atom": 105, "magnetic_order": "none"}, "notes_on_the_results": {"notes": ["The free electrons' plasma energy is 4.24 eV (4.1 along a, 3.6 along b and 4.9 along c). The plasmon is given for light polarised along c, where the crystal conducts best. With the transitions between bands, the lowest plasmon lies at 10.93 eV, where that polarisation's ε₁ rises through zero and ε₂, with the free electrons' part, is 1.2.", "For light polarised along c, the ε₂ of the transitions between bands is already over 1 at 0.3 eV, the lowest energy that is looked at, so no onset is given. A clear window, in which it stays under 1 just above the plasmon, is looked for only where the plasmon lies under 5 eV.", "At 633 nm, by axis, ε is 5.2 + 12i along a, −5.3 + 26i along b and −13 + 27i along c. Depending on the polarisation, it reflects 40% along a, 62% along b and 68% along c, a contrast of 29 points by the unrounded values.", "The absorption of a small sphere of it in water has no strong, clear peak between 0.5 and 5 eV, but rises to 93 μm² per μm³ by 5 eV. The sphere's plasmon needs ε₁ near −3.5 and a small ε₂.", "From 1.39 eV to 2.89 eV, ε₁ is negative for one polarisation and positive for another, and that is the widest of several such stretches. But to count as hyperbolic it has to be larger in size than ε₂ in both, and no such range is 0.05 eV wide. Within that stretch it comes nearest at 2.00 eV, where ε is 5.5 + 12i along a, −5.9 + 26i along b and −12 + 26i along c."]}, "run_times": {"this_property": ["r²SCAN single point with independent-particle optics (9 atoms, 288 k-points, 144-point k-mesh for the optics, 144 bands, k·p interpolation between the k-points): 2.4 min on 4 vCPUs (Intel Xeon)."]}}